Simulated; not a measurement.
{"material": "Ag(111) on TaSi₂(10−11) (C40 structure)", "family": "metal films on silicides and a germanide", "design": {"metal": "Ag(111)", "substrate": "TaSi2(10-11)"}, "interface": "Ag(111) on TaSi₂(10−11) (C40 structure)", "metal_structure": "fcc", "model": "A clean film on a clean face, at 0 K. It is strained to a common cell with at least six of its atoms to a layer, and never to a smaller one or a multiple of that, even where the two lattices match, so it usually meets the face at many different sites. The work of adhesion is the work to part them, or twice the metal's surface energy if that is less. The contact angle follows from it by the Young–Dupré equation.", "method": "r²SCAN+rVV10 with PAW at 450 eV, in the DFT code. The learned potential PET-MAD searched for the face's reconstruction and the film's placing, and DFT relaxed the lowest that it found, with the ceramic's lower half held and the film's outer layers rigid. There is no dipole correction. Each material's crystal and surface energy, and an insulator's band edges, were calculated once beforehand, and aren't among this design's timed runs.", "check_against_measurements": {"summary": "No measurement of wetting was found for these crystals, so the values are unchecked. On insulating oxides and halides, the same method's changes were 0.73 J/m² off, against 0.84 for predicting none.", "properties": {}}, "work_of_adhesion_J_per_m2": 2.36, "work_to_part_J_per_m2": 2.36, "work_to_part_before_sides_relax_J_per_m2": 2.47, "work_to_part_by_PET_MAD_J_per_m2": 1.92, "given_back_as_sides_relax_J_per_m2": {"film": 0.09, "ceramic": 0.03}, "contact_angle_degrees": 25, "metal_surface_energy_J_per_m2": 1.24, "ceramic_surface_energy_mean_of_both_faces_J_per_m2": 2.44, "first_layer_above_highest_ceramic_atom_angstrom": 1.8, "first_layer_to_nearest_ceramic_atom": {"Ag–Si": {"least_angstrom": 2.45, "mean_angstrom": 2.68, "film_atoms": 15, "film_atoms_near_the_least": 12, "near_means_within_angstrom": 0.35}, "Ag–Ta": {"least_angstrom": 2.82, "mean_angstrom": 3.07, "film_atoms": 15, "film_atoms_near_the_least": 11, "near_means_within_angstrom": 0.35}}, "in_the_top_angstrom_of_a_cell_of_the_bare_face": "2 Si and 1 Ta", "area_angstrom2": 110.8, "film_principal_strains": [0.0347, -0.0076], "angle_as_laid_between_film_shortest_in_plane_bond_and_face_shortest_repeat_degrees": 0.0, "k_mesh": [3, 3, 1], "crystals": ["TaSi₂ is indexed in P6422, with a = 4.767 Å, c = 6.556 Å, as DFT relaxed it. It started from the Crystallography Open Database's entry 1532207, which PET-MAD relaxed first."], "structure_relaxed_by_PET_MAD": {"cell_angstrom": [[-5.302, -9.112, 0.0], [9.507, -4.556, 0.0], [0.0, 0.0, 29.793]], "elements": ["Si", "Si", "Si", "Si", "Si", "Si", "Si", "Si", "Si", "Si", "Si", "Si", "Ta", "Ta", "Ta", "Ta", "Ta", "Ta", "Ta", "Ta", "Ta", "Si", "Si", "Si", "Si", "Si", "Si", "Si", "Si", "Si", "Si", "Si", "Si", "Si", "Si", "Si", "Si", "Si", "Si", "Ta", "Ta", "Ta", "Ta", "Ta", "Ta", "Ta", "Ta", "Ta", "Si", "Si", "Si", "Si", "Si", "Si", "Si", "Si", "Si", "Si", "Si", "Si", "Si", "Si", "Si", "Si", "Si", "Si", "Ta", "Ta", "Ta", "Ta", "Ta", "Ta", "Ta", "Ta", "Ta", "Si", "Si", "Si", "Si", "Si", "Si", "Ag", "Ag", "Ag", "Ag", "Ag", "Ag", "Ag", "Ag", "Ag", "Ag", "Ag", "Ag", "Ag", "Ag", "Ag", "Ag", "Ag", "Ag", "Ag", "Ag", "Ag", "Ag", "Ag", "Ag", "Ag", "Ag", "Ag", "Ag", "Ag", "Ag", "Ag", "Ag", "Ag", "Ag", "Ag", "Ag", "Ag", "Ag", "Ag", "Ag", "Ag", "Ag", "Ag", "Ag", "Ag", "Ag", "Ag", "Ag", "Ag", "Ag", "Ag", "Ag", "Ag", "Ag", "Ag", "Ag", "Ag", "Ag", "Ag", "Ag"], "positions_angstrom": [[1.643, -8.178, 5.619], [0.242, -3.622, 5.619], [3.045, -12.734, 5.619], [-0.292, -9.521, 5.5], [-1.694, -4.965, 5.5], [6.411, -4.965, 5.5], [-3.627, -8.515, 6.242], [4.478, -8.515, 6.242], [3.077, -3.959, 6.242], [-1.061, -6.675, 6.922], [7.044, -6.675, 6.922], [0.34, -11.23, 6.922], [1.32, -5.803, 6.799], [-0.082, -1.247, 6.799], [2.721, -10.358, 6.799], [5.961, -10.603, 7.307], [4.559, -6.047, 7.307], [-2.145, -10.603, 7.307], [0.306, -8.611, 8.021], [-1.096, -4.055, 8.021], [7.01, -4.055, 8.021], [4.19, -12.428, 7.916], [2.788, -7.872, 7.916], [1.387, -3.316, 7.916], [-2.238, -8.169, 8.404], [5.867, -8.169, 8.404], [4.466, -3.614, 8.404], [4.122, -9.892, 9.058], [2.72, -5.336, 9.058], [1.318, -0.78, 9.058], [0.293, -6.053, 9.158], [8.398, -6.053, 9.158], [1.695, -10.609, 9.158], [-2.153, -5.642, 9.733], [5.953, -5.642, 9.733], [-0.751, -10.197, 9.733], [1.706, -8.262, 10.234], [0.304, -3.706, 10.234], [3.107, -12.818, 10.234], [-3.931, -7.443, 10.262], [4.174, -7.443, 10.262], [2.772, -2.887, 10.262], [-0.77, -7.715, 10.863], [7.334, -7.715, 10.851], [5.933, -3.161, 10.859], [1.684, -5.715, 11.454], [0.286, -1.155, 11.454], [3.082, -10.27, 11.454], [5.58, -9.554, 11.459], [4.186, -4.997, 11.459], [-2.515, -9.547, 11.466], [-0.818, -5.217, 11.976], [7.289, -5.221, 11.977], [0.587, -9.774, 11.987], [-2.58, -6.954, 12.547], [5.525, -6.959, 12.534], [4.13, -2.403, 12.53], [4.493, -12.25, 12.595], [3.083, -7.714, 12.608], [1.693, -3.145, 12.578], [0.633, -7.271, 13.301], [-0.765, -2.728, 13.288], [2.035, -11.842, 13.288], [4.495, -9.887, 13.835], [3.117, -5.345, 13.808], [-3.562, -9.879, 13.834], [-1.176, -9.061, 13.767], [-2.601, -4.493, 13.724], [5.52, -4.516, 13.754], [0.656, -4.766, 14.295], [8.777, -4.788, 14.295], [2.023, -9.341, 14.344], [-3.591, -7.381, 14.819], [4.546, -7.376, 14.812], [3.143, -2.853, 14.785], [-1.208, -6.453, 14.93], [6.955, -6.52, 14.928], [0.22, -11.082, 14.945], [1.991, -6.906, 15.338], [0.646, -2.336, 15.311], [3.378, -11.476, 15.352], [4.725, -11.395, 17.454], [5.42, -14.133, 17.081], [8.266, -14.776, 17.105], [1.722, -10.797, 17.195], [3.277, -16.309, 17.238], [6.192, -16.914, 17.348], [9.18, -17.479, 16.998], [2.547, -13.542, 17.121], [1.254, -18.4, 16.781], [4.28, -19.082, 17.14], [7.242, -19.521, 17.334], [0.496, -15.653, 17.292], [7.519, -12.051, 17.236], [5.035, -21.829, 17.222], [-1.609, -17.813, 17.222], [3.286, -10.329, 19.613], [4.137, -13.092, 19.599], [7.022, -13.698, 19.532], [9.898, -14.307, 19.556], [2.104, -15.191, 19.6], [4.968, -15.791, 19.602], [7.901, -16.418, 19.545], [1.26, -12.473, 19.504], [0.069, -17.364, 19.531], [2.931, -17.955, 19.512], [5.812, -18.546, 19.621], [-0.745, -14.564, 19.624], [0.973, -20.042, 19.64], [3.806, -20.678, 19.576], [6.681, -21.271, 19.601], [2.026, -9.245, 21.94], [2.866, -11.978, 21.94], [5.755, -12.586, 21.94], [8.644, -13.193, 21.94], [0.819, -14.104, 21.94], [3.707, -14.712, 21.94], [6.596, -15.319, 21.94], [9.485, -15.927, 21.94], [-1.229, -16.23, 21.94], [1.66, -16.838, 21.94], [4.548, -17.445, 21.94], [7.437, -18.053, 21.94], [-0.388, -18.964, 21.94], [2.501, -19.571, 21.94], [5.389, -20.179, 21.94], [4.512, -11.472, 24.293], [5.353, -14.205, 24.293], [8.242, -14.813, 24.293], [1.623, -10.864, 24.293], [3.305, -16.331, 24.293], [6.194, -16.939, 24.293], [9.082, -17.546, 24.293], [2.464, -13.598, 24.293], [1.258, -18.458, 24.293], [4.146, -19.065, 24.293], [7.035, -19.672, 24.293], [0.416, -15.724, 24.293], [7.401, -12.079, 24.293], [4.987, -21.798, 24.293], [-1.631, -17.85, 24.293]]}, "structure_relaxed_by_DFT": {"cell_angstrom": [[-5.302, -9.112, 0.0], [9.507, -4.556, 0.0], [0.0, 0.0, 29.793]], "elements": ["Si", "Si", "Si", "Si", "Si", "Si", "Si", "Si", "Si", "Si", "Si", "Si", "Ta", "Ta", "Ta", "Ta", "Ta", "Ta", "Ta", "Ta", "Ta", "Si", "Si", "Si", "Si", "Si", "Si", "Si", "Si", "Si", "Si", "Si", "Si", "Si", "Si", "Si", "Si", "Si", "Si", "Ta", "Ta", "Ta", "Ta", "Ta", "Ta", "Ta", "Ta", "Ta", "Si", "Si", "Si", "Si", "Si", "Si", "Si", "Si", "Si", "Si", "Si", "Si", "Si", "Si", "Si", "Si", "Si", "Si", "Ta", "Ta", "Ta", "Ta", "Ta", "Ta", "Ta", "Ta", "Ta", "Si", "Si", "Si", "Si", "Si", "Si", "Ag", "Ag", "Ag", "Ag", "Ag", "Ag", "Ag", "Ag", "Ag", "Ag", "Ag", "Ag", "Ag", "Ag", "Ag", "Ag", "Ag", "Ag", "Ag", "Ag", "Ag", "Ag", "Ag", "Ag", "Ag", "Ag", "Ag", "Ag", "Ag", "Ag", "Ag", "Ag", "Ag", "Ag", "Ag", "Ag", "Ag", "Ag", "Ag", "Ag", "Ag", "Ag", "Ag", "Ag", "Ag", "Ag", "Ag", "Ag", "Ag", "Ag", "Ag", "Ag", "Ag", "Ag", "Ag", "Ag", "Ag", "Ag", "Ag", "Ag"], "positions_angstrom": [[1.643, -8.178, 5.619], [0.242, -3.622, 5.619], [3.045, -12.734, 5.619], [-0.292, -9.521, 5.5], [-1.694, -4.965, 5.5], [6.411, -4.965, 5.5], [-3.627, -8.515, 6.242], [4.478, -8.515, 6.242], [3.077, -3.959, 6.242], [-1.061, -6.675, 6.922], [7.044, -6.675, 6.922], [0.34, -11.23, 6.922], [1.32, -5.803, 6.799], [-0.082, -1.247, 6.799], [2.721, -10.358, 6.799], [5.961, -10.603, 7.307], [4.559, -6.047, 7.307], [-2.145, -10.603, 7.307], [0.306, -8.611, 8.021], [-1.096, -4.055, 8.021], [7.01, -4.055, 8.021], [4.19, -12.428, 7.916], [2.788, -7.872, 7.916], [1.387, -3.316, 7.916], [-2.238, -8.169, 8.404], [5.867, -8.169, 8.404], [4.466, -3.614, 8.404], [4.122, -9.892, 9.058], [2.72, -5.336, 9.058], [1.318, -0.78, 9.058], [0.293, -6.053, 9.158], [8.398, -6.053, 9.158], [1.695, -10.609, 9.158], [-2.153, -5.642, 9.733], [5.953, -5.642, 9.733], [-0.751, -10.197, 9.733], [1.706, -8.262, 10.234], [0.304, -3.706, 10.234], [3.107, -12.818, 10.234], [-3.931, -7.443, 10.262], [4.174, -7.443, 10.262], [2.772, -2.887, 10.262], [-0.764, -7.712, 10.864], [7.34, -7.715, 10.855], [5.944, -3.156, 10.862], [1.692, -5.716, 11.488], [0.294, -1.15, 11.49], [3.094, -10.269, 11.484], [5.59, -9.548, 11.49], [4.197, -4.991, 11.485], [-2.5, -9.543, 11.492], [-0.817, -5.22, 11.97], [7.292, -5.223, 11.978], [0.586, -9.772, 11.987], [-2.562, -6.94, 12.552], [5.545, -6.946, 12.533], [4.149, -2.388, 12.533], [4.52, -12.254, 12.625], [3.112, -7.721, 12.636], [1.714, -3.155, 12.606], [0.648, -7.293, 13.319], [-0.733, -2.742, 13.312], [2.061, -11.857, 13.305], [4.546, -9.898, 13.892], [3.16, -5.359, 13.849], [-3.526, -9.896, 13.847], [-1.144, -9.058, 13.791], [-2.558, -4.48, 13.74], [5.549, -4.5, 13.761], [0.684, -4.78, 14.297], [8.802, -4.794, 14.296], [2.06, -9.35, 14.34], [-3.551, -7.4, 14.851], [4.59, -7.394, 14.83], [3.185, -2.874, 14.809], [-1.177, -6.452, 14.961], [6.974, -6.489, 14.932], [0.251, -11.068, 14.964], [2.032, -6.938, 15.334], [0.696, -2.35, 15.326], [3.408, -11.492, 15.356], [4.704, -11.39, 17.445], [5.418, -14.116, 17.066], [8.228, -14.777, 17.073], [1.703, -10.818, 17.17], [3.252, -16.313, 17.182], [6.183, -16.936, 17.329], [9.186, -17.486, 16.974], [2.534, -13.552, 17.101], [1.222, -18.411, 16.785], [4.262, -19.073, 17.132], [7.254, -19.52, 17.287], [0.488, -15.676, 17.279], [7.504, -12.047, 17.242], [4.978, -21.848, 17.148], [-1.654, -17.834, 17.168], [3.26, -10.332, 19.566], [4.133, -13.1, 19.554], [7.006, -13.709, 19.493], [9.883, -14.305, 19.492], [2.103, -15.193, 19.539], [4.945, -15.804, 19.544], [7.899, -16.43, 19.484], [1.259, -12.481, 19.465], [0.049, -17.378, 19.468], [2.92, -17.956, 19.445], [5.808, -18.557, 19.564], [-0.754, -14.567, 19.567], [0.974, -20.043, 19.585], [3.815, -20.683, 19.525], [6.661, -21.28, 19.529], [2.023, -9.246, 21.844], [2.864, -11.979, 21.844], [5.753, -12.587, 21.844], [8.642, -13.194, 21.844], [0.817, -14.106, 21.844], [3.705, -14.713, 21.844], [6.594, -15.32, 21.844], [9.483, -15.928, 21.844], [-1.231, -16.232, 21.844], [1.658, -16.839, 21.844], [4.546, -17.446, 21.844], [7.435, -18.054, 21.844], [-0.39, -18.965, 21.844], [2.499, -19.573, 21.844], [5.387, -20.18, 21.844], [4.51, -11.473, 24.197], [5.351, -14.207, 24.197], [8.239, -14.814, 24.197], [1.621, -10.866, 24.197], [3.303, -16.333, 24.197], [6.192, -16.94, 24.197], [9.08, -17.548, 24.197], [2.462, -13.599, 24.197], [1.255, -18.459, 24.197], [4.144, -19.066, 24.197], [7.033, -19.674, 24.197], [0.414, -15.725, 24.197], [7.398, -12.081, 24.197], [4.985, -21.8, 24.197], [-1.633, -17.851, 24.197]]}, "run_times": ["search of a film's placings with PET-MAD (141 atoms): 93 s on 16 vCPUs (AMD EPYC).", "r²SCAN+rVV10 relaxation of a slab, 5 runs (60 to 141 atoms): 56 to 505 s each on 16 vCPUs (AMD EPYC, Intel Xeon)."]}